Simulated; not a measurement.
{"formula": "Nb4ZnGeC2", "space_group": "P-6m2", "property": "relaxed structure and formation energy", "method": {"name": "r²SCAN", "program": "dft", "known_error": "On alloys and other crystals with few anions or none in our tests, it missed measured formation enthalpies by 0.05 eV per atom and volumes by 1.5% on average. Its competing phases and elements may have used any of our builds. Put on one zero, their energies agreed within 0.13 meV per atom in nine of ten, but about one magnetic run in fifty ended in another state."}, "notes": ["A learned potential took the relaxation's first steps, and DFT finished it. No distortion of lower symmetry was looked for, except any that an order of spins or orbitals brings, so the crystal may be unstable against one.", "The hull is built from a list of measured and predicted phases of these elements, in the same method. Most of those were relaxed by a learned potential and then loosely by DFT, which in a few left the potential's cell as it was.", "In our tests the cohesive energies of 22 transition metals missed by 0.4 eV per atom on average, and a compound carries its elements' errors in proportion.", "The states at the Fermi level are averaged over about 0.1 eV.", "A label such as Nb1 counts that element's sites, in the structure's order.", "Our list of phases has no other structure of this formula, so none was compared."], "structure": {"cell": {"a": 3.203, "c": 13.025}, "sites": [["Nb", "2g", 0, 0, 0.3477], ["Nb", "2h", "1/3", "2/3", 0.1666], ["Zn", "1a", 0, 0, 0], ["Ge", "1d", "1/3", "2/3", 0.5], ["C", "2i", "2/3", "1/3", 0.2544]], "relaxed_in": "r²SCAN", "before_relaxation": {"source": "a calculated one from the Open Quantum Materials Database", "space_group": "P-6m2", "cell": {"a": 3.202, "c": 13.25}, "sites": [["Nb", "2g", 0, 0, 0.3459], ["Nb", "2h", "1/3", "2/3", 0.166], ["Zn", "1a", 0, 0, 0], ["Ge", "1d", "1/3", "2/3", 0.5], ["C", "2i", "2/3", "1/3", 0.2535]]}}, "values": {"formation_energy_eV_per_atom": -0.5, "energy_above_hull_meV_per_atom": 83, "cohesive_energy_eV_per_atom": 6.29, "band_gap_eV": 0.0, "states_at_fermi_level_per_eV_per_atom": 0.44, "unenhanced_sommerfeld_coefficient_mJ_per_K2_per_mol_of_atoms": 1.04, "density_g_per_cm3": 7.66, "volume_Å3_per_atom": 14.46, "magnetic_order": "none", "dimensions_of_bonding": 3, "is_polar": false, "nearest_neighbours_Å": {"Nb–C": 2.17, "Nb–Ge": 2.71, "Nb–Zn": 2.85}, "neighbours": {"Nb1": "3 C at 2.21 Å, 3 Ge at 2.71 Å and 9 Nb (3 at 3.00 and 6 at 3.20 Å)", "Nb2": "3 C at 2.17 Å, 3 Zn at 2.85 Å and 9 Nb (3 at 3.00 and 6 at 3.20 Å)", "Zn": "6 Nb at 2.85 Å and 6 Zn at 3.20 Å [anticuboctahedron]", "Ge": "6 Nb at 2.71 Å [distorted trigonal prism]", "C": "6 Nb (3 at 2.17 and 3 at 2.21 Å) [CNb₆ octahedron, angles 86 to 95°]"}, "shortest_distances_of_other_pairs_Å": {"Ge–Ge": 3.2}, "lowest_mixture_of_other_formulas": [{"formula": "Nb6C5", "space_group": "P3_112", "share_of_atoms": 0.504, "formation_energy_eV_per_atom": -0.702, "structure_is_by_analogy": true}, {"formula": "Nb10Ge6C", "space_group": "P-31m", "share_of_atoms": 0.354, "formation_energy_eV_per_atom": -0.607, "structure_is_from": "the Materials Project"}, {"formula": "NbZn16", "space_group": "Cmcm", "share_of_atoms": 0.098, "formation_energy_eV_per_atom": -0.055, "structure_is_from": "the Materials Project"}, {"formula": "NbZn3", "space_group": "Pm-3m", "share_of_atoms": 0.044, "formation_energy_eV_per_atom": -0.203, "structure_is_from": "the Materials Project"}], "energy_above_that_mixture_meV_per_atom": 83}, "notes_on_the_results": {"notes": ["Through its 3 C, each Nb shares edges with 3 Nb, and corners with 9 Nb (Nb–C–Nb 93 to 178°). That count leaves out Zn and Ge.", "The formation energy is relative to bcc Nb, hcp Zn, diamond Ge and graphite.", "No lower state came from starting with parallel spins."]}, "run_times": {"relaxation_and_ground_state": ["The learned potential PET-MAD, first guess at the structure, which DFT may not use (8 atoms): 17 s on 4 vCPUs (AMD EPYC).", "r²SCAN single point, 5 runs (8 atoms): from 10 s (363 k-points, light settings) to 22 s (900 k-points) on 4 vCPUs (Intel Xeon), summing to 74 s.", "r²SCAN relaxation (8 atoms, 432 k-points, 5 steps): 24 s on 4 vCPUs (Intel Xeon).", "r²SCAN single point with band energies (8 atoms, 432 k-points, bands at 150 k-points): 29 s on 4 vCPUs (Intel Xeon).", "Together these used 9.6 vCPU-minutes."]}}